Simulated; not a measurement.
{"material": "amorphous Zr₀.₉Al₀.₁O₁.₉₅ on GaN", "family": "amorphous insulators on GaN and silicon carbide", "design": {"channel": "GaN", "host": "Zr", "guest": "Al", "share": 0.1, "nitrogen": 0}, "what": "one periodic stack of amorphous Zr₀.₉Al₀.₁O₁.₉₅ and GaN(0001), with two interfaces", "formula": "Al4Ga120Zr33H18N120O81", "method": "Quenched from the melt with the learned potential PET-MAD, and partly relaxed in r²SCAN with the channel's inner planes held. The barriers use this stack's line-up, HSE06 edges for the channel, and dielectric-dependent PBE0 edges for the vibrating glass. The channel is two mirrored halves, whose backs are capped with hydrogen and face each other across a gap.", "check_against_measurements": {"summary": "Barriers for holes were compared with 18 photoemission values from three groups, mostly of simple oxides on GaN. A change of insulator within one group's values was 0.63 eV off, against 1.03 eV for predicting no change, but among the metal oxides alone it was hardly better than predicting no change. Barriers for electrons failed the same check (1.6 eV off, no better than no change), and oxynitrides, the interface's own dipole and the other properties are unchecked.", "properties": {"barrier for holes": {"bar": "missed, with an error in a change of 0.63 eV, where 0.5 was allowed and predicting no change gives 1.03", "least_change_taken_as_resolved": "0.65 eV"}}, "failed": {"barrier for electrons": "an error in a change of 1.63 eV, against a bar of 0.50 and 1.60 for predicting no change"}}, "known_limit": "Against 12 measured cases on GaN and SiC, ten of this method's conduction edges were within about 0.8 eV, as often high as low. MgO's was about 3 eV too low, and that of an oxide of Al and Ti 1.5 eV too high. So a change in the barrier for electrons between insulators was no better than predicting none.", "caveats": ["By our own rule, a cell is partly crystallised if its cations' strongest Bragg peak is over half a perfect crystal's. Glassy ones have 0.15 to 0.4 of it, and some lie between.", "The hybrid's gaps of these glasses can miss those of real films by about 2 eV either way. Silica's is 9.9 eV against a measured 8.9 (Afanas'ev and Stesmans, 2000), and MgO's barriers on GaN are 2.3 eV for holes and 0.1 for electrons, against a measured 1.2 and 2.8 (Supardan and colleagues, 2019)."], "against_photoemission": "This very pair wasn't compared. In the check's ZrO₂ on GaN, the insulator's conduction edge over the channel's valence edge is 0.32 eV below one group's measured value, and the barrier for holes is 0.75 eV above one group's measured value. This design may miss by another amount.", "quench_ps": 13.8, "partly_crystallised": false, "strongest_bragg_peak_of_the_cations": 0.277, "barriers_ev": {"electrons": 1.565, "holes": 0.927}, "r2scan_gap_at_one_k_point_ev": 2.332, "largest_force_left_ev_angstrom": 0.096, "structure_from_learned_potential": {"lattice_angstrom": [[9.567, 5.524, 0.0], [-9.567, 5.524, 0.0], [0.0, 0.0, 46.354]], "sites_fractional": [["Ga", 0.9985, 0.5021, 0.6059], ["Ga", 0.1636, 0.831, 0.6034], ["Ga", 0.9984, 0.9993, 0.6044], ["Ga", 0.165, 0.333, 0.6048], ["Ga", 0.333, 0.6675, 0.6045], ["Ga", 0.3341, 0.1693, 0.6048], ["Ga", 0.4977, 0.4985, 0.6062], ["Ga", 0.6653, 0.8331, 0.6062], ["Ga", 0.5028, 0.9996, 0.6044], ["Ga", 0.6654, 0.3336, 0.6043], ["Ga", 0.8313, 0.6643, 0.6043], ["Ga", 0.8309, 0.1643, 0.6058], ["N", 0.1649, 0.6653, 0.5909], ["N", 0.3334, 1.0, 0.5919], ["N", 0.1668, 0.1673, 0.5913], ["N", 0.3327, 0.4987, 0.5915], ["N", 0.5005, 0.8323, 0.5912], ["N", 0.4998, 0.335, 0.5912], ["N", 0.6642, 0.6661, 0.5921], ["N", 0.8296, 0.9985, 0.5915], ["N", 0.667, 0.1664, 0.5911], ["N", 0.8333, 0.5001, 0.5908], ["N", 0.9974, 0.8324, 0.591], ["N", 0.997, 0.3332, 0.5922], ["Ga", 0.1662, 0.6659, 0.549], ["Ga", 0.3337, 0.0003, 0.5494], ["Ga", 0.1669, 0.167, 0.5492], ["Ga", 0.3336, 0.4996, 0.5494], ["Ga", 0.5004, 0.8331, 0.5492], ["Ga", 0.5002, 0.334, 0.5493], ["Ga", 0.666, 0.6666, 0.5497], ["Ga", 0.8323, 0.9998, 0.5494], ["Ga", 0.6671, 0.1667, 0.5492], ["Ga", 0.8338, 0.5, 0.5491], ["Ga", 0.9995, 0.8332, 0.549], ["Ga", 0.9993, 0.3333, 0.5497], ["N", 0.0, 0.5, 0.5354], ["N", 0.1667, 0.8333, 0.5354], ["N", 0.0, 0.0, 0.5354], ["N", 0.1667, 0.3333, 0.5354], ["N", 0.3333, 0.6667, 0.5354], ["N", 0.3333, 0.1667, 0.5354], ["N", 0.5, 0.5, 0.5354], ["N", 0.6667, 0.8333, 0.5354], ["N", 0.5, 0.0, 0.5354], ["N", 0.6667, 0.3333, 0.5354], ["N", 0.8333, 0.6667, 0.5354], ["N", 0.8333, 0.1667, 0.5354], ["Ga", 0.0, 0.5, 0.4932], ["Ga", 0.1667, 0.8333, 0.4932], ["Ga", 0.0, 0.0, 0.4932], ["Ga", 0.1667, 0.3333, 0.4932], ["Ga", 0.3333, 0.6667, 0.4932], ["Ga", 0.3333, 0.1667, 0.4932], ["Ga", 0.5, 0.5, 0.4932], ["Ga", 0.6667, 0.8333, 0.4932], ["Ga", 0.5, 0.0, 0.4932], ["Ga", 0.6667, 0.3333, 0.4932], ["Ga", 0.8333, 0.6667, 0.4932], ["Ga", 0.8333, 0.1667, 0.4932], ["N", 0.1667, 0.6667, 0.4794], ["N", 0.3333, 1.0, 0.4794], ["N", 0.1667, 0.1667, 0.4794], ["N", 0.3333, 0.5, 0.4794], ["N", 0.5, 0.8333, 0.4794], ["N", 0.5, 0.3333, 0.4794], ["N", 0.6667, 0.6667, 0.4794], ["N", 0.8333, 1.0, 0.4794], ["N", 0.6667, 0.1667, 0.4794], ["N", 0.8333, 0.5, 0.4794], ["N", 0.0, 0.8333, 0.4794], ["N", 1.0, 0.3333, 0.4794], ["Ga", 0.1667, 0.6667, 0.4372], ["Ga", 0.3333, 1.0, 0.4372], ["Ga", 0.1667, 0.1667, 0.4372], ["Ga", 0.3333, 0.5, 0.4372], ["Ga", 0.5, 0.8333, 0.4372], ["Ga", 0.5, 0.3333, 0.4372], ["Ga", 0.6667, 0.6667, 0.4372], ["Ga", 0.8333, 1.0, 0.4372], ["Ga", 0.6667, 0.1667, 0.4372], ["Ga", 0.8333, 0.5, 0.4372], ["Ga", 0.0, 0.8333, 0.4372], ["Ga", 1.0, 0.3333, 0.4372], ["N", 0.0, 0.5, 0.4234], ["N", 0.1667, 0.8333, 0.4234], ["N", 0.0, 0.0, 0.4234], ["N", 0.1667, 0.3333, 0.4234], ["N", 0.3333, 0.6667, 0.4234], ["N", 0.3333, 0.1667, 0.4234], ["N", 0.5, 0.5, 0.4234], ["N", 0.6667, 0.8333, 0.4234], ["N", 0.5, 0.0, 0.4234], ["N", 0.6667, 0.3333, 0.4234], ["N", 0.8333, 0.6667, 0.4234], ["N", 0.8333, 0.1667, 0.4234], ["Ga", 0.0, 0.5, 0.3812], ["Ga", 0.1667, 0.8333, 0.3812], ["Ga", 0.0, 0.0, 0.3812], ["Ga", 0.1667, 0.3333, 0.3812], ["Ga", 0.3333, 0.6667, 0.3812], ["Ga", 0.3333, 0.1667, 0.3812], ["Ga", 0.5, 0.5, 0.3812], ["Ga", 0.6667, 0.8333, 0.3812], ["Ga", 0.5, 0.0, 0.3812], ["Ga", 0.6667, 0.3333, 0.3812], ["Ga", 0.8333, 0.6667, 0.3812], ["Ga", 0.8333, 0.1667, 0.3812], ["N", 0.1667, 0.6667, 0.3674], ["N", 0.3333, 1.0, 0.3674], ["N", 0.1667, 0.1667, 0.3674], ["N", 0.3333, 0.5, 0.3674], ["N", 0.5, 0.8333, 0.3674], ["N", 0.5, 0.3333, 0.3674], ["N", 0.6667, 0.6667, 0.3674], ["N", 0.8333, 1.0, 0.3674], ["N", 0.6667, 0.1667, 0.3674], ["N", 0.8333, 0.5, 0.3674], ["N", 0.0, 0.8333, 0.3674], ["N", 1.0, 0.3333, 0.3674], ["H", 0.3333, 1.0, 0.3454], ["H", 0.1667, 0.1667, 0.3454], ["H", 0.3333, 0.5, 0.3454], ["H", 0.5, 0.8333, 0.3454], ["H", 0.6667, 0.6667, 0.3454], ["H", 0.6667, 0.1667, 0.3454], ["H", 0.8333, 0.5, 0.3454], ["H", 0.0, 0.8333, 0.3454], ["H", 1.0, 0.3333, 0.3454], ["Ga", 0.002, 0.5017, 0.0018], ["Ga", 0.1702, 0.8392, 0.0029], ["Ga", 0.0049, 0.0014, 0.9984], ["Ga", 0.1695, 0.3321, 0.0011], ["Ga", 0.3438, 0.6697, 0.0033], ["Ga", 0.3349, 0.1663, 0.9983], ["Ga", 0.5004, 0.5008, 0.9987], ["Ga", 0.6689, 0.8377, 0.9982], ["Ga", 0.5037, 0.004, 0.9993], ["Ga", 0.669, 0.3353, 0.0006], ["Ga", 0.836, 0.6704, 0.0003], ["Ga", 0.834, 0.168, 0.9987], ["N", 0.172, 0.6689, 0.0139], ["N", 0.3393, 0.0039, 0.0143], ["N", 0.1685, 0.1655, 0.0137], ["N", 0.3357, 0.4987, 0.0143], ["N", 0.507, 0.8396, 0.0144], ["N", 0.4992, 0.3342, 0.0131], ["N", 0.6663, 0.6693, 0.013], ["N", 0.8375, 0.0027, 0.0123], ["N", 0.6706, 0.17, 0.0138], ["N", 0.8374, 0.5044, 0.0142], ["N", 0.001, 0.8351, 0.0145], ["N", 0.0007, 0.3335, 0.0137], ["Ga", 0.1673, 0.6669, 0.0564], ["Ga", 0.3352, 0.0016, 0.0561], ["Ga", 0.1669, 0.1656, 0.0556], ["Ga", 0.334, 0.4991, 0.0564], ["Ga", 0.5023, 0.8354, 0.0562], ["Ga", 0.4992, 0.3332, 0.0553], ["Ga", 0.6661, 0.6672, 0.0554], ["Ga", 0.8341, 0.0003, 0.055], ["Ga", 0.6675, 0.1671, 0.0557], ["Ga", 0.8336, 0.5008, 0.0562], ["Ga", 0.9995, 0.8337, 0.0563], ["Ga", 0.9996, 0.3325, 0.0559], ["N", 0.0, 0.5, 0.0698], ["N", 0.1667, 0.8333, 0.0698], ["N", 0.0, 0.0, 0.0698], ["N", 0.1667, 0.3333, 0.0698], ["N", 0.3333, 0.6667, 0.0698], ["N", 0.3333, 0.1667, 0.0698], ["N", 0.5, 0.5, 0.0698], ["N", 0.6667, 0.8333, 0.0698], ["N", 0.5, 0.0, 0.0698], ["N", 0.6667, 0.3333, 0.0698], ["N", 0.8333, 0.6667, 0.0698], ["N", 0.8333, 0.1667, 0.0698], ["Ga", 0.0, 0.5, 0.1121], ["Ga", 0.1667, 0.8333, 0.1121], ["Ga", 0.0, 0.0, 0.1121], ["Ga", 0.1667, 0.3333, 0.1121], ["Ga", 0.3333, 0.6667, 0.1121], ["Ga", 0.3333, 0.1667, 0.1121], ["Ga", 0.5, 0.5, 0.1121], ["Ga", 0.6667, 0.8333, 0.1121], ["Ga", 0.5, 0.0, 0.1121], ["Ga", 0.6667, 0.3333, 0.1121], ["Ga", 0.8333, 0.6667, 0.1121], ["Ga", 0.8333, 0.1667, 0.1121], ["N", 0.1667, 0.6667, 0.1259], ["N", 0.3333, 1.0, 0.1259], ["N", 0.1667, 0.1667, 0.1259], ["N", 0.3333, 0.5, 0.1259], ["N", 0.5, 0.8333, 0.1259], ["N", 0.5, 0.3333, 0.1259], ["N", 0.6667, 0.6667, 0.1259], ["N", 0.8333, 1.0, 0.1259], ["N", 0.6667, 0.1667, 0.1259], ["N", 0.8333, 0.5, 0.1259], ["N", 0.0, 0.8333, 0.1259], ["N", 1.0, 0.3333, 0.1259], ["Ga", 0.1667, 0.6667, 0.1681], ["Ga", 0.3333, 1.0, 0.1681], ["Ga", 0.1667, 0.1667, 0.1681], ["Ga", 0.3333, 0.5, 0.1681], ["Ga", 0.5, 0.8333, 0.1681], ["Ga", 0.5, 0.3333, 0.1681], ["Ga", 0.6667, 0.6667, 0.1681], ["Ga", 0.8333, 1.0, 0.1681], ["Ga", 0.6667, 0.1667, 0.1681], ["Ga", 0.8333, 0.5, 0.1681], ["Ga", 0.0, 0.8333, 0.1681], ["Ga", 1.0, 0.3333, 0.1681], ["N", 0.0, 0.5, 0.1819], ["N", 0.1667, 0.8333, 0.1819], ["N", 0.0, 0.0, 0.1819], ["N", 0.1667, 0.3333, 0.1819], ["N", 0.3333, 0.6667, 0.1819], ["N", 0.3333, 0.1667, 0.1819], ["N", 0.5, 0.5, 0.1819], ["N", 0.6667, 0.8333, 0.1819], ["N", 0.5, 0.0, 0.1819], ["N", 0.6667, 0.3333, 0.1819], ["N", 0.8333, 0.6667, 0.1819], ["N", 0.8333, 0.1667, 0.1819], ["Ga", 0.0, 0.5, 0.2241], ["Ga", 0.1667, 0.8333, 0.2241], ["Ga", 0.0, 0.0, 0.2241], ["Ga", 0.1667, 0.3333, 0.2241], ["Ga", 0.3333, 0.6667, 0.2241], ["Ga", 0.3333, 0.1667, 0.2241], ["Ga", 0.5, 0.5, 0.2241], ["Ga", 0.6667, 0.8333, 0.2241], ["Ga", 0.5, 0.0, 0.2241], ["Ga", 0.6667, 0.3333, 0.2241], ["Ga", 0.8333, 0.6667, 0.2241], ["Ga", 0.8333, 0.1667, 0.2241], ["N", 0.1667, 0.6667, 0.2379], ["N", 0.3333, 1.0, 0.2379], ["N", 0.1667, 0.1667, 0.2379], ["N", 0.3333, 0.5, 0.2379], ["N", 0.5, 0.8333, 0.2379], ["N", 0.5, 0.3333, 0.2379], ["N", 0.6667, 0.6667, 0.2379], ["N", 0.8333, 1.0, 0.2379], ["N", 0.6667, 0.1667, 0.2379], ["N", 0.8333, 0.5, 0.2379], ["N", 0.0, 0.8333, 0.2379], ["N", 1.0, 0.3333, 0.2379], ["H", 0.3333, 1.0, 0.2599], ["H", 0.1667, 0.1667, 0.2599], ["H", 0.3333, 0.5, 0.2599], ["H", 0.5, 0.8333, 0.2599], ["H", 0.6667, 0.6667, 0.2599], ["H", 0.6667, 0.1667, 0.2599], ["H", 0.8333, 0.5, 0.2599], ["H", 0.0, 0.8333, 0.2599], ["H", 1.0, 0.3333, 0.2599], ["O", 0.1711, 0.8928, 0.6964], ["O", 0.3427, 0.0003, 0.7423], ["Zr", 0.6698, 0.664, 0.6704], ["O", 0.9847, 0.8316, 0.9082], ["Zr", 0.8387, 0.843, 0.9325], ["O", 0.5936, 0.4811, 0.6964], ["O", 0.2123, 0.4475, 0.8306], ["Zr", 0.6895, 0.4829, 0.8359], ["O", 0.9966, 0.5113, 0.6465], ["O", 0.8443, 0.0204, 0.6968], ["Zr", 0.4606, 0.6331, 0.9271], ["O", 0.1801, 0.1657, 0.6882], ["O", 0.3672, 0.6827, 0.9632], ["O", 0.5498, 0.5313, 0.8164], ["Zr", 0.7003, 0.1447, 0.8489], ["O", 0.9244, 0.2383, 0.7784], ["O", 0.3761, 0.724, 0.7327], ["O", 0.8557, 0.4951, 0.6975], ["O", 0.1917, 0.7845, 0.9101], ["Al", 0.5585, 0.8171, 0.7436], ["Zr", 0.691, 0.4538, 0.7322], ["O", 0.1604, 0.1334, 0.9075], ["O", 0.3548, 0.0718, 0.8989], ["O", 0.2562, 0.1423, 0.8114], ["Zr", 0.1299, 0.947, 0.8252], ["O", 0.4922, 0.6605, 0.7672], ["Zr", 0.0983, 0.4076, 0.792], ["O", 0.8316, 0.9955, 0.9084], ["O", 0.5508, 0.4752, 0.7563], ["Zr", 0.8117, 0.3245, 0.6692], ["O", 0.9987, 0.9676, 0.8494], ["O", 0.1723, 0.8356, 0.9632], ["O", 0.0349, 0.8109, 0.7951], ["O", 0.6784, 0.8587, 0.9576], ["Zr", 0.6634, 0.6459, 0.7795], ["O", 0.0297, 0.5087, 0.9609], ["O", 0.3093, 0.1334, 0.9596], ["Zr", 0.2023, 0.6838, 0.9452], ["O", 0.3774, 0.4729, 0.8961], ["O", 0.3435, 0.3009, 0.7281], ["Zr", 0.0001, 0.7011, 0.673], ["O", 0.4201, 0.1579, 0.6959], ["O", 0.3513, 0.1734, 0.6447], ["O", 0.8446, 0.5046, 0.909], ["Zr", 0.3608, 0.9115, 0.8823], ["O", 0.3274, 0.4771, 0.6952], ["Al", 0.5189, 0.0892, 0.7209], ["O", 0.1603, 0.3243, 0.9615], ["O", 0.3202, 0.6556, 0.6435], ["Zr", 0.0065, 0.1511, 0.6706], ["O", 0.6781, 0.1579, 0.6945], ["Zr", 0.8525, 0.8709, 0.7269], ["Zr", 0.3405, 0.9983, 0.6649], ["Zr", 0.7311, 0.1933, 0.7683], ["O", 0.0064, 0.9749, 0.9587], ["O", 0.0268, 0.2939, 0.8974], ["O", 0.2078, 0.2649, 0.8611], ["Zr", 0.0235, 0.3373, 0.9398], ["O", 0.668, 0.1777, 0.8073], ["O", 0.7875, 0.5523, 0.7975], ["Al", 0.713, 0.3357, 0.8961], ["O", 0.5335, 0.0173, 0.9603], ["O", 0.5037, 0.5152, 0.9579], ["O", 0.1921, 0.8527, 0.8553], ["Zr", 0.1833, 0.4516, 0.8757], ["O", 0.1576, 0.8323, 0.6438], ["O", 0.5041, 0.4988, 0.6468], ["O", 0.1385, 0.6376, 0.6948], ["O", 0.9908, 0.0153, 0.643], ["Zr", 0.3558, 0.4837, 0.7442], ["O", 0.6038, 0.0035, 0.7448], ["Zr", 0.6756, 0.5063, 0.9377], ["O", 0.7285, 0.851, 0.7603], ["O", 0.839, 0.6386, 0.8564], ["O", 0.6922, 0.1677, 0.9007], ["O", 0.4698, 0.3279, 0.8517], ["O", 0.0841, 0.5598, 0.8701], ["O", 0.0681, 0.6736, 0.7471], ["O", 0.8432, 0.4096, 0.7523], ["Zr", 0.1823, 0.9917, 0.9328], ["O", 0.828, 0.1597, 0.6471], ["Al", 0.9692, 0.6402, 0.7823], ["O", 0.8642, 0.7577, 0.6924], ["Zr", 0.6557, 0.0123, 0.9316], ["O", 0.8063, 0.6661, 0.7468], ["O", 0.1534, 0.3359, 0.6451], ["Zr", 0.3902, 0.3316, 0.6803], ["O", 0.4412, 0.9314, 0.6961], ["Zr", 0.2339, 0.0933, 0.7259], ["O", 0.6235, 0.7889, 0.7052], ["O", 0.7286, 0.3406, 0.8578], ["Zr", 0.9913, 0.0956, 0.878], ["Zr", 0.1979, 0.5125, 0.6697], ["O", 0.8715, 0.138, 0.851], ["O", 0.8422, 0.1799, 0.9576], ["Zr", 0.997, 0.6726, 0.8827], ["Zr", 0.6411, 0.9631, 0.6783], ["O", 0.8213, 0.6785, 0.9605], ["O", 0.5039, 0.9901, 0.6444], ["O", 0.5159, 0.9768, 0.8548], ["O", 0.4795, 0.8317, 0.9109], ["O", 0.0426, 0.5443, 0.7972], ["O", 0.2763, 0.3797, 0.7819], ["O", 0.682, 0.3327, 0.6432], ["O", 0.677, 0.3675, 0.9624], ["O", 0.5683, 0.3565, 0.9058], ["O", 0.6582, 0.8247, 0.6473], ["Zr", 0.0081, 0.4802, 0.7266], ["Zr", 0.3315, 0.3421, 0.8227], ["O", 0.0027, 0.3476, 0.6923], ["O", 0.6552, 0.6717, 0.915], ["O", 0.2183, 0.545, 0.9182], ["O", 0.1563, 0.4622, 0.7478], ["Zr", 0.3633, 0.2742, 0.8901], ["Zr", 0.2551, 0.8021, 0.7269], ["O", 0.8272, 0.6596, 0.6445], ["O", 0.5993, 0.2445, 0.7425], ["O", 0.041, 0.0001, 0.7401]]}, "structure_after_r2scan": {"lattice_angstrom": [[9.567, 5.524, 0.0], [-9.567, 5.524, 0.0], [0.0, 0.0, 46.354]], "sites_fractional": [["Ga", 0.9982, 0.5017, 0.606], ["Ga", 0.1631, 0.8304, 0.6035], ["Ga", 0.9981, 0.9994, 0.6047], ["Ga", 0.1649, 0.3329, 0.6049], ["Ga", 0.3326, 0.6668, 0.6046], ["Ga", 0.3338, 0.169, 0.6049], ["Ga", 0.4974, 0.4981, 0.6062], ["Ga", 0.6651, 0.8328, 0.6064], ["Ga", 0.5025, 0.999, 0.6045], ["Ga", 0.6654, 0.3332, 0.6044], ["Ga", 0.8312, 0.6643, 0.6044], ["Ga", 0.8308, 0.164, 0.6059], ["N", 0.1647, 0.665, 0.5909], ["N", 0.3332, 0.9996, 0.5919], ["N", 0.1665, 0.1672, 0.5914], ["N", 0.3325, 0.4985, 0.5916], ["N", 0.5003, 0.8318, 0.5913], ["N", 0.4998, 0.3346, 0.5912], ["N", 0.6641, 0.6661, 0.5923], ["N", 0.8295, 0.9983, 0.5916], ["N", 0.6669, 0.166, 0.5911], ["N", 0.8331, 0.5001, 0.5909], ["N", 0.9972, 0.8326, 0.5911], ["N", 0.997, 0.3329, 0.5922], ["Ga", 0.1661, 0.6659, 0.5491], ["Ga", 0.3337, 0.0002, 0.5494], ["Ga", 0.1668, 0.167, 0.5493], ["Ga", 0.3335, 0.4996, 0.5495], ["Ga", 0.5004, 0.8331, 0.5493], ["Ga", 0.5002, 0.334, 0.5493], ["Ga", 0.666, 0.6667, 0.5497], ["Ga", 0.8323, 0.9998, 0.5495], ["Ga", 0.6671, 0.1667, 0.5493], ["Ga", 0.8338, 0.5001, 0.5492], ["Ga", 0.9994, 0.8333, 0.5491], ["Ga", 0.9993, 0.3334, 0.5498], ["N", 0.0, 0.5, 0.5354], ["N", 0.1667, 0.8333, 0.5354], ["N", 0.0, 0.0, 0.5354], ["N", 0.1667, 0.3333, 0.5354], ["N", 0.3333, 0.6667, 0.5354], ["N", 0.3333, 0.1667, 0.5354], ["N", 0.5, 0.5, 0.5354], ["N", 0.6667, 0.8333, 0.5354], ["N", 0.5, 0.0, 0.5354], ["N", 0.6667, 0.3333, 0.5354], ["N", 0.8333, 0.6667, 0.5354], ["N", 0.8333, 0.1667, 0.5354], ["Ga", 0.0, 0.5, 0.4932], ["Ga", 0.1667, 0.8333, 0.4932], ["Ga", 0.0, 0.0, 0.4932], ["Ga", 0.1667, 0.3333, 0.4932], ["Ga", 0.3333, 0.6667, 0.4932], ["Ga", 0.3333, 0.1667, 0.4932], ["Ga", 0.5, 0.5, 0.4932], ["Ga", 0.6667, 0.8333, 0.4932], ["Ga", 0.5, 0.0, 0.4932], ["Ga", 0.6667, 0.3333, 0.4932], ["Ga", 0.8333, 0.6667, 0.4932], ["Ga", 0.8333, 0.1667, 0.4932], ["N", 0.1667, 0.6667, 0.4794], ["N", 0.3333, 1.0, 0.4794], ["N", 0.1667, 0.1667, 0.4794], ["N", 0.3333, 0.5, 0.4794], ["N", 0.5, 0.8333, 0.4794], ["N", 0.5, 0.3333, 0.4794], ["N", 0.6667, 0.6667, 0.4794], ["N", 0.8333, 1.0, 0.4794], ["N", 0.6667, 0.1667, 0.4794], ["N", 0.8333, 0.5, 0.4794], ["N", 0.0, 0.8333, 0.4794], ["N", 1.0, 0.3333, 0.4794], ["Ga", 0.1667, 0.6667, 0.4372], ["Ga", 0.3333, 1.0, 0.4372], ["Ga", 0.1667, 0.1667, 0.4372], ["Ga", 0.3333, 0.5, 0.4372], ["Ga", 0.5, 0.8333, 0.4372], ["Ga", 0.5, 0.3333, 0.4372], ["Ga", 0.6667, 0.6667, 0.4372], ["Ga", 0.8333, 1.0, 0.4372], ["Ga", 0.6667, 0.1667, 0.4372], ["Ga", 0.8333, 0.5, 0.4372], ["Ga", 0.0, 0.8333, 0.4372], ["Ga", 1.0, 0.3333, 0.4372], ["N", 0.0, 0.5, 0.4234], ["N", 0.1667, 0.8333, 0.4234], ["N", 0.0, 0.0, 0.4234], ["N", 0.1667, 0.3333, 0.4234], ["N", 0.3333, 0.6667, 0.4234], ["N", 0.3333, 0.1667, 0.4234], ["N", 0.5, 0.5, 0.4234], ["N", 0.6667, 0.8333, 0.4234], ["N", 0.5, 0.0, 0.4234], ["N", 0.6667, 0.3333, 0.4234], ["N", 0.8333, 0.6667, 0.4234], ["N", 0.8333, 0.1667, 0.4234], ["Ga", 0.0, 0.5, 0.3812], ["Ga", 0.1667, 0.8333, 0.3812], ["Ga", 0.0, 0.0, 0.3812], ["Ga", 0.1667, 0.3333, 0.3812], ["Ga", 0.3333, 0.6667, 0.3812], ["Ga", 0.3333, 0.1667, 0.3812], ["Ga", 0.5, 0.5, 0.3812], ["Ga", 0.6667, 0.8333, 0.3812], ["Ga", 0.5, 0.0, 0.3812], ["Ga", 0.6667, 0.3333, 0.3812], ["Ga", 0.8333, 0.6667, 0.3812], ["Ga", 0.8333, 0.1667, 0.3812], ["N", 0.1667, 0.6667, 0.3674], ["N", 0.3333, 1.0, 0.3674], ["N", 0.1667, 0.1667, 0.3674], ["N", 0.3333, 0.5, 0.3674], ["N", 0.5, 0.8333, 0.3674], ["N", 0.5, 0.3333, 0.3674], ["N", 0.6667, 0.6667, 0.3674], ["N", 0.8333, 1.0, 0.3674], ["N", 0.6667, 0.1667, 0.3674], ["N", 0.8333, 0.5, 0.3674], ["N", 0.0, 0.8333, 0.3674], ["N", 1.0, 0.3333, 0.3674], ["H", 0.3333, 1.0, 0.3454], ["H", 0.1667, 0.1667, 0.3454], ["H", 0.3333, 0.5, 0.3454], ["H", 0.5, 0.8333, 0.3454], ["H", 0.6667, 0.6667, 0.3454], ["H", 0.6667, 0.1667, 0.3454], ["H", 0.8333, 0.5, 0.3454], ["H", 0.0, 0.8333, 0.3454], ["H", 1.0, 0.3333, 0.3454], ["Ga", 0.0009, 0.5008, 0.0019], ["Ga", 0.1689, 0.838, 0.0028], ["Ga", 0.0033, 1.0, 0.9985], ["Ga", 0.1676, 0.3309, 0.001], ["Ga", 0.3424, 0.6688, 0.0032], ["Ga", 0.3332, 0.1649, 0.9981], ["Ga", 0.4988, 0.4999, 0.9988], ["Ga", 0.668, 0.8368, 0.9985], ["Ga", 0.5027, 0.0031, 0.9994], ["Ga", 0.6672, 0.3343, 0.0007], ["Ga", 0.8342, 0.669, 0.0003], ["Ga", 0.8324, 0.167, 0.9986], ["N", 0.171, 0.668, 0.0141], ["N", 0.3381, 0.0029, 0.0143], ["N", 0.1673, 0.1644, 0.0136], ["N", 0.3341, 0.4978, 0.0143], ["N", 0.5058, 0.8385, 0.0144], ["N", 0.4975, 0.3332, 0.0131], ["N", 0.6651, 0.6684, 0.0131], ["N", 0.8366, 0.0022, 0.0125], ["N", 0.6696, 0.1692, 0.0138], ["N", 0.8361, 0.5035, 0.0141], ["N", 0.9997, 0.8338, 0.0145], ["N", 0.9993, 0.3325, 0.0138], ["Ga", 0.1672, 0.6668, 0.0564], ["Ga", 0.3351, 0.0015, 0.056], ["Ga", 0.1668, 0.1655, 0.0556], ["Ga", 0.3338, 0.499, 0.0563], ["Ga", 0.502, 0.8353, 0.0562], ["Ga", 0.4988, 0.333, 0.0553], ["Ga", 0.666, 0.6671, 0.0554], ["Ga", 0.834, 0.0004, 0.055], ["Ga", 0.6673, 0.1669, 0.0557], ["Ga", 0.8334, 0.5007, 0.0561], ["Ga", 0.9992, 0.8336, 0.0562], ["Ga", 0.9993, 0.3324, 0.0559], ["N", 0.0, 0.5, 0.0698], ["N", 0.1667, 0.8333, 0.0698], ["N", 0.0, 0.0, 0.0698], ["N", 0.1667, 0.3333, 0.0698], ["N", 0.3333, 0.6667, 0.0698], ["N", 0.3333, 0.1667, 0.0698], ["N", 0.5, 0.5, 0.0698], ["N", 0.6667, 0.8333, 0.0698], ["N", 0.5, 0.0, 0.0698], ["N", 0.6667, 0.3333, 0.0698], ["N", 0.8333, 0.6667, 0.0698], ["N", 0.8333, 0.1667, 0.0698], ["Ga", 0.0, 0.5, 0.1121], ["Ga", 0.1667, 0.8333, 0.1121], ["Ga", 0.0, 0.0, 0.1121], ["Ga", 0.1667, 0.3333, 0.1121], ["Ga", 0.3333, 0.6667, 0.1121], ["Ga", 0.3333, 0.1667, 0.1121], ["Ga", 0.5, 0.5, 0.1121], ["Ga", 0.6667, 0.8333, 0.1121], ["Ga", 0.5, 0.0, 0.1121], ["Ga", 0.6667, 0.3333, 0.1121], ["Ga", 0.8333, 0.6667, 0.1121], ["Ga", 0.8333, 0.1667, 0.1121], ["N", 0.1667, 0.6667, 0.1259], ["N", 0.3333, 1.0, 0.1259], ["N", 0.1667, 0.1667, 0.1259], ["N", 0.3333, 0.5, 0.1259], ["N", 0.5, 0.8333, 0.1259], ["N", 0.5, 0.3333, 0.1259], ["N", 0.6667, 0.6667, 0.1259], ["N", 0.8333, 1.0, 0.1259], ["N", 0.6667, 0.1667, 0.1259], ["N", 0.8333, 0.5, 0.1259], ["N", 0.0, 0.8333, 0.1259], ["N", 1.0, 0.3333, 0.1259], ["Ga", 0.1667, 0.6667, 0.1681], ["Ga", 0.3333, 1.0, 0.1681], ["Ga", 0.1667, 0.1667, 0.1681], ["Ga", 0.3333, 0.5, 0.1681], ["Ga", 0.5, 0.8333, 0.1681], ["Ga", 0.5, 0.3333, 0.1681], ["Ga", 0.6667, 0.6667, 0.1681], ["Ga", 0.8333, 1.0, 0.1681], ["Ga", 0.6667, 0.1667, 0.1681], ["Ga", 0.8333, 0.5, 0.1681], ["Ga", 0.0, 0.8333, 0.1681], ["Ga", 1.0, 0.3333, 0.1681], ["N", 0.0, 0.5, 0.1819], ["N", 0.1667, 0.8333, 0.1819], ["N", 0.0, 0.0, 0.1819], ["N", 0.1667, 0.3333, 0.1819], ["N", 0.3333, 0.6667, 0.1819], ["N", 0.3333, 0.1667, 0.1819], ["N", 0.5, 0.5, 0.1819], ["N", 0.6667, 0.8333, 0.1819], ["N", 0.5, 0.0, 0.1819], ["N", 0.6667, 0.3333, 0.1819], ["N", 0.8333, 0.6667, 0.1819], ["N", 0.8333, 0.1667, 0.1819], ["Ga", 0.0, 0.5, 0.2241], ["Ga", 0.1667, 0.8333, 0.2241], ["Ga", 0.0, 0.0, 0.2241], ["Ga", 0.1667, 0.3333, 0.2241], ["Ga", 0.3333, 0.6667, 0.2241], ["Ga", 0.3333, 0.1667, 0.2241], ["Ga", 0.5, 0.5, 0.2241], ["Ga", 0.6667, 0.8333, 0.2241], ["Ga", 0.5, 0.0, 0.2241], ["Ga", 0.6667, 0.3333, 0.2241], ["Ga", 0.8333, 0.6667, 0.2241], ["Ga", 0.8333, 0.1667, 0.2241], ["N", 0.1667, 0.6667, 0.2379], ["N", 0.3333, 1.0, 0.2379], ["N", 0.1667, 0.1667, 0.2379], ["N", 0.3333, 0.5, 0.2379], ["N", 0.5, 0.8333, 0.2379], ["N", 0.5, 0.3333, 0.2379], ["N", 0.6667, 0.6667, 0.2379], ["N", 0.8333, 1.0, 0.2379], ["N", 0.6667, 0.1667, 0.2379], ["N", 0.8333, 0.5, 0.2379], ["N", 0.0, 0.8333, 0.2379], ["N", 1.0, 0.3333, 0.2379], ["H", 0.3333, 1.0, 0.2599], ["H", 0.1667, 0.1667, 0.2599], ["H", 0.3333, 0.5, 0.2599], ["H", 0.5, 0.8333, 0.2599], ["H", 0.6667, 0.6667, 0.2599], ["H", 0.6667, 0.1667, 0.2599], ["H", 0.8333, 0.5, 0.2599], ["H", 0.0, 0.8333, 0.2599], ["H", 1.0, 0.3333, 0.2599], ["O", 0.1686, 0.892, 0.6962], ["O", 0.3415, 0.9993, 0.7422], ["Zr", 0.6688, 0.6617, 0.6702], ["O", 0.9785, 0.8256, 0.9085], ["Zr", 0.8335, 0.8382, 0.9329], ["O", 0.5912, 0.4813, 0.6963], ["O", 0.2038, 0.4434, 0.8306], ["Zr", 0.6788, 0.4747, 0.836], ["O", 0.9957, 0.5095, 0.6466], ["O", 0.8441, 0.0196, 0.697], ["Zr", 0.455, 0.629, 0.927], ["O", 0.179, 0.1664, 0.6883], ["O", 0.3618, 0.6783, 0.9632], ["O", 0.5423, 0.5272, 0.8165], ["Zr", 0.692, 0.1376, 0.8489], ["O", 0.92, 0.2382, 0.7786], ["O", 0.3736, 0.7217, 0.7329], ["O", 0.8534, 0.4929, 0.6974], ["O", 0.1865, 0.7814, 0.91], ["Al", 0.5566, 0.8148, 0.7436], ["Zr", 0.6881, 0.4524, 0.7322], ["O", 0.154, 0.128, 0.9077], ["O", 0.3482, 0.0659, 0.8986], ["O", 0.2445, 0.1368, 0.8113], ["Zr", 0.1175, 0.9401, 0.8246], ["O", 0.4894, 0.6596, 0.7676], ["Zr", 0.0935, 0.4091, 0.7919], ["O", 0.8262, 0.9903, 0.9087], ["O", 0.5493, 0.4767, 0.7557], ["Zr", 0.8113, 0.3236, 0.6692], ["O", 0.9884, 0.9604, 0.8497], ["O", 0.1693, 0.8316, 0.9633], ["O", 0.0195, 0.803, 0.795], ["O", 0.6771, 0.8574, 0.9581], ["Zr", 0.659, 0.6427, 0.7803], ["O", 0.0264, 0.5066, 0.9612], ["O", 0.3055, 0.1285, 0.9596], ["Zr", 0.1981, 0.6804, 0.9448], ["O", 0.3702, 0.4673, 0.8962], ["O", 0.342, 0.2993, 0.7283], ["Zr", 0.9996, 0.7017, 0.6733], ["O", 0.418, 0.1558, 0.6958], ["O", 0.3488, 0.1717, 0.6447], ["O", 0.8367, 0.4977, 0.9091], ["Zr", 0.3497, 0.9043, 0.8813], ["O", 0.3254, 0.4757, 0.6951], ["Al", 0.5171, 0.0886, 0.7206], ["O", 0.1536, 0.3208, 0.9616], ["O", 0.319, 0.6544, 0.6436], ["Zr", 0.0055, 0.1512, 0.6708], ["O", 0.6771, 0.1559, 0.6945], ["Zr", 0.8517, 0.8706, 0.727], ["Zr", 0.339, 0.9969, 0.6645], ["Zr", 0.7272, 0.1918, 0.7685], ["O", 0.0022, 0.9705, 0.9589], ["O", 0.0207, 0.2897, 0.8975], ["O", 0.1986, 0.26, 0.8613], ["Zr", 0.0181, 0.3349, 0.9397], ["O", 0.6618, 0.173, 0.8073], ["O", 0.7761, 0.5412, 0.7978], ["Al", 0.7044, 0.3292, 0.8962], ["O", 0.5298, 0.0125, 0.9605], ["O", 0.4988, 0.5115, 0.9583], ["O", 0.182, 0.8487, 0.855], ["Zr", 0.1766, 0.4473, 0.8758], ["O", 0.1567, 0.8308, 0.6437], ["O", 0.5033, 0.4981, 0.6466], ["O", 0.1374, 0.6367, 0.6946], ["O", 0.9907, 0.015, 0.6433], ["Zr", 0.3528, 0.4829, 0.7443], ["O", 0.6019, 0.0019, 0.7448], ["Zr", 0.6683, 0.5007, 0.9378], ["O", 0.7269, 0.847, 0.7601], ["O", 0.8289, 0.6297, 0.8566], ["O", 0.6854, 0.1621, 0.9008], ["O", 0.4598, 0.3203, 0.8513], ["O", 0.0787, 0.5573, 0.8708], ["O", 0.067, 0.6738, 0.7463], ["O", 0.8405, 0.4112, 0.7524], ["Zr", 0.178, 0.9871, 0.9329], ["O", 0.8283, 0.1599, 0.6471], ["Al", 0.9543, 0.6351, 0.78], ["O", 0.8605, 0.7523, 0.6935], ["Zr", 0.651, 0.0077, 0.9314], ["O", 0.811, 0.6612, 0.749], ["O", 0.155, 0.3356, 0.6453], ["Zr", 0.3878, 0.3308, 0.6801], ["O", 0.4392, 0.9303, 0.6961], ["Zr", 0.2327, 0.0926, 0.7258], ["O", 0.6212, 0.789, 0.7054], ["O", 0.7176, 0.332, 0.858], ["Zr", 0.9846, 0.0908, 0.8781], ["Zr", 0.1965, 0.5117, 0.6698], ["O", 0.8644, 0.1333, 0.8513], ["O", 0.8381, 0.1775, 0.9577], ["Zr", 0.9868, 0.6663, 0.8829], ["Zr", 0.6393, 0.9611, 0.6785], ["O", 0.8157, 0.6728, 0.9606], ["O", 0.5025, 0.9893, 0.6444], ["O", 0.5087, 0.9683, 0.8549], ["O", 0.4741, 0.824, 0.9114], ["O", 0.0346, 0.5437, 0.7956], ["O", 0.2732, 0.381, 0.7819], ["O", 0.6813, 0.3316, 0.6432], ["O", 0.671, 0.3629, 0.9625], ["O", 0.5601, 0.3507, 0.906], ["O", 0.6581, 0.8244, 0.6475], ["Zr", 0.0057, 0.4798, 0.7267], ["Zr", 0.3217, 0.3362, 0.8225], ["O", 0.0014, 0.3465, 0.692], ["O", 0.65, 0.6676, 0.9155], ["O", 0.2103, 0.5387, 0.9184], ["O", 0.1527, 0.4607, 0.7475], ["Zr", 0.3552, 0.2683, 0.8899], ["Zr", 0.2547, 0.8012, 0.7267], ["O", 0.8274, 0.661, 0.6446], ["O", 0.597, 0.2435, 0.7423], ["O", 0.0396, 0.999, 0.74]]}, "definitions": "The barrier for holes is the channel's valence edge less the insulator's, and that for electrons is the insulator's conduction edge less the channel's. By our own rule, the glass's valence edge passes over one filled level for every 20 anions, which in oxides usually puts it 0.2 to 0.7 eV under the highest, and with nitrogen can put it further. Its conduction edge passes over up to as many empty levels that are spread over fewer than ten atoms.", "run_times": ["r²SCAN and HSE06 on the channel's crystal (4 atoms): 11 s on 16 vCPUs (Intel Xeon).", "melt, quench and vibrations of the glass with PET-MAD, 6 runs (103 atoms): 2,084 to 2,220 s each on 4 vCPUs (AMD EPYC).", "r²SCAN relaxation of the glass in the DFT code, 6 runs (103 atoms): 127 to 911 s each on 16 vCPUs (AMD EPYC, Intel Xeon).", "levels of the glass in the DFT code, once with HSE06 and twice with dielectric-dependent PBE0, 6 runs (103 atoms): 203 to 425 s each on 16 vCPUs (AMD EPYC, Intel Xeon).", "melt and quench of the insulator on the channel with PET-MAD, 10 runs (286 atoms): 629 to 1,552 s each on 16 vCPUs (AMD EPYC, Intel Xeon).", "r²SCAN relaxation of the stack in the DFT code, 10 runs (376 atoms): 419 to 1,064 s each on 16 vCPUs (AMD EPYC, Intel Xeon)."]}